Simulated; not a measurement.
{"formula": "BaY3Ru", "space_group": "P6_3/mmc", "property": "magnetic ground state among collinear orders", "method": {"name": "r²SCAN", "program": "dft", "known_error": "On metals with no moment on V to Ni or in an f shell in our tests, it told rightly whether a magnet has a net moment or is an antiferromagnet in 4 of 7, gave moments to 7 of 18 that have no magnetic order, and made weak magnets' moments several times too large. Its competing phases and elements may have used any of our builds. Put on one zero, their energies agreed within 0.13 meV per atom in nine of ten, but about one magnetic run in fifty ended in another state."}, "notes": ["The moments are spins alone, and a site's is that within a sphere whose radius is about 0.4 of its atom's shortest bond.", "The polarisation is averaged over about 0.1 eV."], "caution": "Some of these results are doubtful; see the notes after them.", "values": {"magnetic_order": "ferromagnetic", "kind_of_order_is_decided_in_this_method": false, "net_moment_μB_per_formula_unit": 0.59, "magnetisation_T": 0.04, "site_moments_μB": {"Ba": 0.05, "Y": 0.04, "Ru": -0.04}, "spin_polarisation_at_fermi_level_percent": 21, "list_of_orders": [{"order": "parallel spins", "energy_meV_per_magnetic_atom": 0}, {"order": "no moments", "energy_meV_per_magnetic_atom": 7.9}]}, "structure": {"cell": {"a": 7.899, "c": 6.282}, "sites": [["Ba", "2c", "1/3", "2/3", 0.25], ["Y", "6h", 0.8365, 0.673, 0.25], ["Ru", "2a", 0, 0, 0]], "relaxed_in": "r²SCAN", "starting_structure": "a calculated one from the Alexandria database"}, "ground_state": {"method": "r²SCAN", "program": "dft", "energy_above_hull_meV_per_atom": 58}, "notes_on_the_results": {"notes": ["By their coarse meshes of k-points, the list's energies can be several meV off.", "The magnetic order is undecided, since a rougher run with opposed spins, which are slight within the atomic spheres, ended near or below parallel spins and wasn't followed up. The values are for the lowest of the other states. DFT often gives a metal weak moments that the real one lacks, so this one's may not be real.", "No state is clearly lower than this one, of those found from seven collinear starts. The list's distances and energies, per Y or Ru atom, are from rougher runs with fewer k-points, on the structure relaxed from parallel spins. With the two compared states relaxed and with the full k-points, the best other state lies 7.5 meV per Y or Ru atom higher. Most of the moment lies outside the spheres of the atoms that count as magnetic, so these energies aren't couplings between those atoms' spins. One rougher run, whose opposed spins are slight within the atomic spheres, ended 2.5 meV per Y or Ru atom above parallel spins, and isn't counted among the other states. So parallel spins may lead by less or not at all."]}}